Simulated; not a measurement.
{"formula": "La6Ge2PSe3", "space_group": "C2/m", "property": "Bader charges", "method": {"name": "r²SCAN+rVV10, with Bader's analysis of the density", "program": "our DFT code", "known_error": "In our tests on over 100 crystals, our DFT code's and VASP's mean charges of an element differed by 0.01 e in the median, and by about 0.3 e at most, in perchlorates, where our DFT code's match a calculation with all the electrons."}, "notes": ["Sites are numbered by element in the order of the structure's list, and are given only where an element's atoms differ by 0.05 e or more.", "A Bader charge is not an oxidation state: in a salt it's usually smaller, and in an alloy it also counts how the atoms share the space.", "Our own script averages the atoms' charges, and gives any maximum of the density on a bond between two like atoms of a non-metal or metalloid to those atoms.", "Electrons between the atoms, as in an electride, count as an atom's unless the density has a maximum there."], "values": {"mean_charges_e": {"La": 1.62, "Ge": -1.85, "P": -1.8, "Se": -1.39}, "charges_of_unlike_sites_e": {"La1": 1.61, "La2": 1.59, "La3": 1.65}, "mean_basin_volumes_Å3": {"La": 23.5, "Ge": 35.9, "P": 33.3, "Se": 34.5}}, "structure": {"cell": {"a": 18.982, "b": 4.349, "c": 8.705, "beta": 103.41}, "sites": [["La", "4i", 0.1633, 0, 0.0882], ["La", "4i", 0.1687, 0, 0.5776], ["La", "4i", 0.4973, 0, 0.7589], ["Ge", "4i", 0.3346, 0, 0.6694], ["P", "2a", 0, 0, 0], ["Se", "2c", 0, 0, 0.5], ["Se", "4i", 0.3338, 0, 0.1663]], "relaxed_in": "r²SCAN+rVV10", "starting_structure": "a calculated one from the Alexandria database"}, "ground_state": {"method": "r²SCAN+rVV10", "program": "our DFT code", "energy_above_hull_meV_per_atom": 0, "magnetic_order": "none"}, "run_times": {"this_property": ["Our DFT code, r²SCAN+rVV10 single point with Bader charges (12 atoms, 288 k-points): 22 s on 16 vCPUs (AMD EPYC)."]}}